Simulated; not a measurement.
{"formula": "CH5N5O6PbS", "space_group": "P-1", "property": "orbital make-up of the electronic states", "method": {"name": "r²SCAN+rVV10, with Löwdin's projections of the states", "program": "our DFT code", "known_error": "In our tests on 61 crystals, our DFT code and VASP agreed within 0.05 eV on a centre and 1 point on a share nine times in ten, but another choice of orbitals often changes a share by 10 to 60% of itself, and typically moves a centre by 0.1 eV, or by 0.3 for an early metal's d and 0.7 for a metal's p."}, "notes": ["Our DFT code projects the states on free atoms' orbitals, made orthogonal by Löwdin's method, and our own script averages over energy, so counts and shares are approximate.", "A shell's centre is the mean energy of the middle 80% of its filled states, over all its element's atoms, and its marks are the means around their 10% and 90% points. Its count includes its share of the bonds, so a formally empty shell has one too.", "Energies are from the valence-band top, and states are counted down to −12 eV, or −17 for Pb 6s. A shell may have gaps between its marks, so its centre is a mean and needn't be a level. Weight in a distant band can pull a mark far out, and the centre too.", "The shares of the highest filled and the lowest empty state are means over any states that are degenerate with them. Those within 0.3 eV can differ, since a flatter band nearby can outweigh that state.", "The rest of the states lies in shells that aren't named, such as most elements' outer s, or in no orbital, as between the atoms.", "These states are calculated without spin–orbit coupling, which would split Pb 6p.", "The remaining notes are on the crystal's structure and ground state.", "The gap in r²SCAN+rVV10 is typically 20 to 30% too narrow, by our tests."], "caution": "Some of these results are doubtful; see the notes after them.", "structure": {"cell": {"a": 5.226, "b": 7.063, "c": 12.339, "alpha": 75.2, "beta": 89.13, "gamma": 79.36}, "sites": [["Pb", "2i", 0.1538, 0.5018, 0.3141], ["C", "2i", -0.0023, 0.7892, 0.8519], ["N", "2i", 0.0047, 0.1658, 0.3464], ["N", "2i", 0.086, 0.8691, 0.7515], ["N", "2i", 0.0968, 0.8256, 0.9408], ["N", "2i", 0.3868, 0.2018, 0.551], ["N", "2i", 0.3925, 0.2952, 0.8106], ["H", "2i", 0.043, 0.7584, 0.0177], ["H", "2i", 0.1465, 0.8258, 0.6008], ["H", "2i", 0.1513, 0.05, 0.3824], ["H", "2i", 0.2254, 0.9187, 0.9336], ["H", "2i", 0.225, 0.9552, 0.7436], ["S", "2i", 0.2411, 0.3524, 0.1302], ["O", "2i", 0.1437, 0.2541, 0.546], ["O", "2i", 0.2023, 0.2128, 0.8422], ["O", "2i", 0.3511, 0.4601, 0.7353], ["O", "2i", 0.3844, 0.779, 0.1512], ["O", "2i", 0.4865, 0.7491, 0.5368], ["O", "2i", 0.5029, 0.1032, 0.6406]], "relaxed_in": "r²SCAN+rVV10", "starting_structure": "a calculated one from the Materials Cloud three-dimensional crystals database, as copied in the data set Massive Atomic Diversity"}, "values": {"filled_shells": {"Pb 6s": {"electrons_per_atom": 1.9, "centre_eV": -5.72, "lower_mark_eV": -8.7, "upper_mark_eV": -1.0}, "Pb 6p": {"electrons_per_atom": 1.1, "centre_eV": -3.31, "lower_mark_eV": -9.5, "upper_mark_eV": -0.5}, "C 2p": {"electrons_per_atom": 1.9, "centre_eV": -5.84, "lower_mark_eV": -9.6, "upper_mark_eV": -3.8}, "N 2p": {"electrons_per_atom": 3.0, "centre_eV": -6.63, "lower_mark_eV": -9.5, "upper_mark_eV": -1.0}, "H 1s": {"electrons_per_atom": 0.5, "centre_eV": -7.89, "lower_mark_eV": -10.2, "upper_mark_eV": -3.6}, "S 3p": {"electrons_per_atom": 4.3, "centre_eV": -1.45, "lower_mark_eV": -4.9, "upper_mark_eV": -0.1}, "O 2p": {"electrons_per_atom": 4.5, "centre_eV": -3.96, "lower_mark_eV": -9.0, "upper_mark_eV": -1.3}}, "shares_within_0.3_eV_of_the_valence_band_top_percent": {"S 3p": 68, "N 2p": 21, "O 2p": 4, "Pb 6p": 2, "Pb 6s": 1, "H 1s": 1, "C 2p": 1, "the rest": 2}, "shares_within_0.3_eV_of_the_conduction_band_bottom_percent": {"O 2p": 51, "N 2p": 37, "Pb 6p": 5, "S 3p": 1, "H 1s": 1, "the rest": 5}, "shares_of_the_highest_filled_state_percent": {"S 3p": 68, "N 2p": 24, "O 2p": 3, "H 1s": 1, "Pb 6p": 1, "the rest": 2}, "shares_of_the_lowest_empty_state_percent": {"O 2p": 44, "N 2p": 34, "Pb 6p": 10, "S 3p": 4, "Pb 6s": 1, "H 1s": 1, "C 2p": 1, "the rest": 6}}, "ground_state": {"method": "r²SCAN+rVV10", "program": "our DFT code", "energy_above_hull_meV_per_atom": 519, "magnetic_order": "none"}, "notes_on_the_results": {"notes": ["What a shell has below the lowest energy that is counted, as in the 2s bands of N, O and F, is left out, so its count can be short. That limit may run through a band here, so the marks and centres of H 1s may depend on it."]}, "run_times": {"this_property": ["Our DFT code, r²SCAN+rVV10 single point with density of states (38 atoms, 60 k-points, 495-point k-mesh for the density of states): 93 s on 16 vCPUs (AMD EPYC)."]}}